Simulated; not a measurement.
{"formula": "NiRuIr2", "space_group": "P4/mmm", "property": "electric field gradients and quadrupole couplings", "method": {"name": "r²SCAN", "program": "our DFT code", "known_error": "These runs use our DFT code's usual PAW data, as the ground state did."}, "notes": ["The gradients are for atoms at rest. Vzz is the tensor's principal value of largest size. A coupling is the size of eQVzz/h, for the isotope's tabulated quadrupole moment Q (Stone, IAEA, INDC(NDS)-0833, 2021).", "Spin–orbit coupling is left out, which can move the gradients at and beside Ir. In our tests it moved some heavy elements' by next to nothing, and Bi's in Bi₂Se₃ by over half.", "The gradients are those of the magnetic state, whose order, uneven filling of the orbitals or slight distortion can give a site a gradient or an asymmetry that the structure's symmetry forbids. Where it makes a site's atoms differ, the largest is given. An NQR line leaves out the hyperfine field of that order, which would split it.", "The remaining notes are on the crystal's structure and ground state.", "r²SCAN can give a metal moments that are too large, or that the real one lacks, and can choose the wrong order."], "caution": "Some of these results are doubtful; see the notes after them.", "values": {"sites": {"Ni": {"Vzz_1e21_V_per_m2": 1.48, "asymmetry": 0.0, "isotope": "61Ni", "quadrupole_coupling_size_MHz": 5.8, "highest_NQR_line_MHz": 2.9}, "Ru": {"Vzz_1e21_V_per_m2": -1.33, "asymmetry": 0.0, "isotope": "101Ru", "quadrupole_coupling_size_MHz": 14.8, "highest_NQR_line_MHz": 4.43}, "Ir": {"Vzz_1e21_V_per_m2": 6.71, "asymmetry": 0.0, "Vzz_axis": "along c", "isotope": "191Ir", "quadrupole_coupling_size_MHz": 132, "highest_NQR_line_MHz": 66.2}}}, "structure": {"cell": {"a": 2.687, "c": 7.301}, "sites": [["Ni", "1a", 0, 0, 0], ["Ru", "1b", 0, 0, 0.5], ["Ir", "2h", 0.5, 0.5, 0.2432]], "relaxed_in": "r²SCAN", "starting_structure": "a calculated one from the Alexandria database"}, "ground_state": {"method": "r²SCAN", "program": "our DFT code", "energy_above_hull_meV_per_atom": 40, "magnetic_order": "ferromagnetic"}, "notes_on_the_results": {"notes": ["By Löwdin's projections in our DFT code, Ir's d orbitals hold 7.90 electrons, and dxy + dx²−y² − (dxz + dyz)/2 − dz² is −0.05, with z along the axis of Vzz. These counts move charge from anions to cations, so they compare only between sites with like neighbours, and to about 0.03 electron. A positive imbalance makes Vzz more positive, but uneven p orbitals, which aren't counted, often outweigh it.", "The gradient at Ir is less sure than the known error says.", "The gradient at Ni is less sure than the known error says. In our repeats of gradients over 0.3 × 10²¹ V/m² that passed our other checks, our DFT code's and VASP's sizes differed by over a quarter at 17 of 48 sites of Ni, against 4% of the sites of most other elements.", "At Ni and Ru, a coarser mesh of k-points may change the gradient by up to a quarter, or by 0.04 × 10²¹ V/m² where it is small."]}, "run_times": {"this_property": ["Our DFT code, r²SCAN single point with electric field gradients (4 atoms, 18,502 k-points, spin-polarised): 55 s on 16 vCPUs (Intel Xeon).", "Our DFT code, r²SCAN single point with electric field gradients on a coarser k-mesh as a check (4 atoms, 7,200 k-points, spin-polarised): 92 s on 4 vCPUs (Intel Xeon).", "Our DFT code, r²SCAN single point (4 atoms, 3,888 k-points, spin-polarised): 3.5 min on 4 vCPUs (Intel Xeon).", "Together these used 35 vCPU-minutes."]}}